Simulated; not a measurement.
{"formula": "Sr2AgP", "space_group": "R-3m", "property": "relaxed structure and formation energy", "method": {"name": "r²SCAN+rVV10", "program": "dft"}, "notes": ["A learned potential took the relaxation's first steps, and DFT finished it. No distortion of lower symmetry was looked for, except any that an order of spins or orbitals brings, so the crystal may be unstable against one.", "The hull is built from a list of measured and predicted phases of these elements, in the same method. Most of those were relaxed by a learned potential and then loosely by DFT, which in a few left the potential's cell as it was.", "In our tests the cohesive energies of 22 transition metals missed by 0.4 eV per atom on average, and a compound carries its elements' errors in proportion.", "The formation energy is relative to fcc Sr (ferromagnetic in r²SCAN+rVV10, unlike the real metal; the moments lower that metal by about 8 meV per Sr atom), fcc Ag and black P (measured enthalpies usually start from red P or else from white P, which lies higher).", "Our list of phases has no other structure of this formula, so none was compared."], "caution": "Some of these results are doubtful; see the notes after them.", "structure": {"cell": {"a": 4.49, "c": 22.198}, "sites": [["Sr", "6c", 0, 0, 0.2356], ["Ag", "3a", 0, 0, 0], ["P", "3b", 0, 0, 0.5]], "relaxed_in": "r²SCAN+rVV10", "before_relaxation": {"source": "a calculated one from the Alexandria database", "space_group": "R-3m", "cell": {"a": 4.497, "c": 22.943}, "sites": [["Sr", "6c", 0, 0, 0.2343], ["Ag", "3a", 0, 0, 0], ["P", "3b", 0, 0, 0.5]]}}, "values": {"formation_energy_eV_per_atom": -0.746, "energy_above_hull_meV_per_atom": 147, "cohesive_energy_eV_per_atom": 3.4, "band_gap_eV": 0.72, "gap_is_direct": false, "least_direct_gap_eV": 0.76, "density_g_per_cm3": 4.04, "volume_Å3_per_atom": 32.3, "magnetic_order": "none", "dimensions_of_bonding": 3, "is_polar": false, "nearest_neighbours_Å": {"Sr–P": 3.01, "Sr–Ag": 3.38}, "neighbours": {"Sr": "3 P at 3.01 Å and 3 Ag at 3.38 Å", "Ag": "6 Sr at 3.38 Å [octahedron, angles 83 to 97°]", "P": "6 Sr at 3.01 Å [PSr₆ octahedron, angles 84 to 96°]"}, "lowest_mixture_of_other_formulas": [{"formula": "Sr3P2", "space_group": "I-42d", "share_of_atoms": 0.625, "formation_energy_eV_per_atom": -1.271, "structure_is_from": "the Materials Project"}, {"formula": "SrAg2", "space_group": "Imma", "share_of_atoms": 0.375, "formation_energy_eV_per_atom": -0.263, "structure_is_from": "the Materials Project"}], "energy_above_that_mixture_meV_per_atom": 147}, "notes_on_the_results": {"notes": ["Through its 3 P, Sr shares edges with 3 Sr, and corners with 9 Sr (Sr–P–Sr 96 to 180°). That count leaves out Ag.", "No moments survive from a start with parallel spins.", "The band gap is indirect, from the zone-boundary point k = (0, 0, 1.5) to the zone-boundary point k = (0.5, 0, 0.5). The least direct gap lies at the zone-boundary point k = (0.5, 0, 0.5). Here k is in the reciprocal axes of the conventional cell.", "At its size, the gap in r²SCAN+rVV10 is typically 20 to 40% too narrow, by our tests, and can be under half the real one."], "on_the_method": {"known_error": "On compounds with a large volume per atom in our tests, it missed measured formation enthalpies by 0.06 eV per atom and volumes by 1.7% on average. Its competing phases and elements may have used any of our builds. Put on one zero, their energies agreed within 0.13 meV per atom in nine of ten, but about one magnetic run in fifty ended in another state."}}, "run_times": {"relaxation_and_ground_state": ["The learned potential PET-MAD, first guess at the structure, which DFT may not use (4 atoms): 10 s on 4 vCPUs (Intel Xeon).", "r²SCAN+rVV10 single point, 2 runs (4 atoms): 7 s (64 k-points, spin-polarised) and 7 s (338 k-points) on 4 vCPUs (AMD EPYC).", "r²SCAN+rVV10 relaxation (4 atoms, 64 k-points, 5 steps): 7 s on 4 vCPUs (AMD EPYC).", "r²SCAN+rVV10 single point with band energies, 2 runs (4 atoms, 196 k-points): 7 s (bands at 16 k-points) and 10 s (bands at 99 k-points) on 4 vCPUs (AMD EPYC).", "Together these used 3.2 vCPU-minutes."]}}